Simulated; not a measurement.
{"formula": "CaPtO3", "space_group": "Cmcm", "property": "surface energy and band edges", "of": {"face": "(0 0 1)", "terminations": ["CaO, with O at 1.49 Å beneath it as cut", "O, with Pt at 0.35 Å beneath it as cut"]}, "method": {"name": "r²SCAN on a slab, with HSE06 for the band edges that are marked so", "program": "dft", "known_error": "In our tests on ten faces, ionisation energies were on average 0.4 eV off in HSE06 and 0.8 in r²SCAN, and up to 1.1 and 1.7 too low (MgO), and seven faces' affinities 0.3 and 0.4 eV off on average, and up to 0.9 and 1.2; the surface energy is untested."}, "notes": ["The band edges are the crystal's own, and leave out the face's states in the gap, which either side may hold.", "The cut breaks 19.3 Ca–O (2.48 to 2.50 Å) and 6.4 Pt–O (2.01 Å) bonds per nm², for the two new faces together.", "The slab's two sides differ, so its energy and stress are their means, and any pair of numbers is in the order of the terminations.", "The slab is bare and stoichiometric. A learned potential (PET-OMat) chose its cut and starting positions, from which r²SCAN relaxed it, with its middle held. A reconstruction may have been missed.", "The values leave out spin–orbit coupling.", "The remaining notes are on the crystal's structure and ground state.", "The measured crystal that matches it was made under high pressure, and may be only metastable at normal pressure.", "In our tests on compounds of Rh, Ir, Pd, Pt or Au with oxygen or a halogen, the gap in r²SCAN was typically 30 to 50% narrower than HSE06's, which may itself be too wide."], "structure": {"cell": {"a": 3.142, "b": 9.892, "c": 7.35}, "sites": [["Ca", "4c", 0, 0.2496, 0.25], ["Pt", "4a", 0, 0, 0], ["O", "4c", 0, 0.9168, 0.25], ["O", "8f", 0, 0.372, 0.5473]], "relaxed_in": "r²SCAN", "starting_structure": "a measured one from the Crystallography Open Database", "slab": {"atoms": 30, "thickness_A": 22.0, "surface_cell": {"a": 3.14, "b": 5.19, "gamma": 72.4}}}, "values": {"mean_surface_energy_J_per_m2": 1.74, "ionisation_energy_eV": [4.01, 6.69], "electron_affinity_eV": [2.35, 5.03], "ionisation_energy_hse06_eV": [4.94, 7.5], "electron_affinity_hse06_eV": [1.85, 4.41], "filled_surface_states_above_valence_top_eV": 0.78, "empty_surface_states_below_conduction_bottom_eV": 0.36, "mean_tensile_surface_stress_averaged_over_directions_N_per_m": -0.7, "outer_atoms_move_out_from_slab_middle_A": [{"Ca": -0.21, "O": 0.04}, {"O": -0.08}]}, "ground_state": {"method": "r²SCAN", "program": "dft", "energy_above_hull_meV_per_atom": 0, "magnetic_order": "none"}, "run_times": {"this_property": ["The learned potential PET-OMat, first guess at the structure, which DFT may not use (10 atoms): 11 s on 4 vCPUs (AMD EPYC).", "The learned potential PET-OMat, screening and relaxations of candidate slabs, 3 runs (at most 128 atoms): from 52 s (1 face) to 5.3 min (13 faces) on 16 vCPUs (Intel Xeon), summing to 7.5 min.", "r²SCAN relaxation in a fixed cell, 2 runs (cell with vacuum, 5 steps): 44 s (20 atoms, 36 k-points) and 81 s (50 atoms, 9 k-points) on 4 vCPUs (Intel Xeon).", "r²SCAN single point, 3 runs: from 8 s (10 atoms, 405 k-points) to 70 s (50 atoms, 20 k-points, cell with vacuum) on 4 vCPUs (Intel Xeon), summing to 90 s.", "r²SCAN single point (20 atoms, 81 k-points, cell with vacuum): 16 s on 16 vCPUs (Intel Xeon).", "r²SCAN relaxation in a fixed cell, 5 runs (cell with vacuum): from 44 s (70 atoms, 6 k-points, 8 steps) to 95 s (80 atoms, 12 k-points, 5 steps) on 16 vCPUs, summing to 5.2 min.", "r²SCAN single point, 7 runs: from 10 s (50 atoms, 9 k-points, cell with vacuum) to 3.2 min (110 atoms, 48 k-points, cell with vacuum) on 16 vCPUs, summing to 7.9 min.", "r²SCAN single point, 3 runs: from 16 s (10 atoms, 112 k-points) to 1.8 min (30 atoms, 28 k-points, cell with vacuum) on 4 vCPUs (Intel Xeon), summing to 2.7 min.", "r²SCAN single point with band energies, 2 runs (cell with vacuum): 56 s (80 atoms, 20 k-points, bands at 16 k-points) and 70 s (30 atoms, 81 k-points, bands at 47 k-points) on 16 vCPUs.", "r²SCAN single point with band energies, 2 runs (10 atoms, bands at 1 k-point): 11 s (96 k-points) and 11 s (81 k-points) on 4 vCPUs (Intel Xeon).", "HSE06 single point with band energies (10 atoms, 96 k-points, bands at 4 k-points): 12 s on 16 vCPUs (AMD EPYC).", "HSE06 single point, 3 runs (cell with vacuum): from 74 s (20 atoms, 36 k-points) to 4.7 min (70 atoms, 9 k-points) on 16 vCPUs (Intel Xeon), summing to 8.3 min.", "Together these used 8.9 vCPU-hours.", "These runs were for 3 cuts of its faces together."]}}